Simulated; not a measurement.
{"material": "BaHf₀.₂₅Sn₀.₇₅O₃/LaLuO₃ on LaLuO₃(001)", "family": "junctions of perovskite oxides", "design": {"substrate": "LaLuO3", "face": "001", "first": "BaHf0.25Sn0.75O3", "second": "LaLuO3"}, "junction": "BaHf₀.₂₅Sn₀.₇₅O₃/LaLuO₃ on LaLuO₃(001)", "structure": "perovskite", "substrate": "LaLuO₃", "face": "(001)", "method": {"program": "dft", "version": "0.2.0 for most permittivities and relaxations of superlattices", "settings": "PAW at 520 eV. Each layer is relaxed in r²SCAN as a strained bulk crystal. Its band edges are those of a dielectric-dependent hybrid, which is PBE0 with its share of exact exchange set once to the inverse of the layer's electronic permittivity in r²SCAN. r²SCAN adds the shifts from a finer k-mesh and from spin–orbit coupling. The potentials at the atoms of an r²SCAN superlattice line up the two layers, whose middles are held while the interfaces relax, and the barriers are the mean of its two interfaces'."}, "check_against_measurements": {"summary": "The barrier for holes was compared with five measured junctions (Schafranek et al., 2011; Treske et al., 2015; Baniecki et al., 2017; Kim et al., 2019; Hoffmann et al., 2026), which are too few for a verdict. Two of the five are photoemission values that their authors think 0.3 and 0.4 eV too small, and two more junctions were left out since laboratories disagree. Its mean error was 0.58 eV in a value, more than the measured values' mean size of 0.34 eV, and 0.43 eV in a change between two junctions, which beats predicting no change (0.73 eV) only through one of the five. Two barriers calculated as 1.1 eV were measured as 0.16 and 0.30 eV, and one calculated as −0.54 eV as 0.15 eV. HSE06, which hadn't been chosen beforehand, did better on the same five, with 0.37 eV in a value and 0.16 eV in a change. The barrier for electrons did worse than predicting no change, with a mean error of 1.2 eV on six junctions, whose values were derived from valence offsets and gaps, or from tunnelling fits that their authors call underestimates (Kim et al., 2017 and 2019; Cho et al., 2021). Alloys and the gaps are unchecked.", "properties": {"barrier for holes": {"bar": "missed, with too few cases, an error in a change of 0.43 eV, against a bar of 0.35 and 0.73 for predicting no change, and an error in a value of 0.58 eV, against a bar of 0.17", "least_change_taken_as_resolved": "0.75 eV"}}, "failed": {"barrier for electrons": "an error in a change of 0.83 eV, against a bar of 0.13 and 0.27 for predicting no change"}}, "warnings": "An alloy is one small ordered cell, the interfaces are undoped, and the atoms don't vibrate. Whether a layer could be grown, or would relax its strain, separate or take another structure, is untested. Each bulk layer keeps a centre of inversion, so a ferroelectric is calculated unpolarised. The superlattice's free planes can polarise. In five junctions with a titanate, barring their moves in the plane changed the r²SCAN line-up by up to 0.05 eV. Relaxed in the DFT code's r²SCAN, eleven alloys' lattice constants lay from 0.1% below to 0.8% above the interpolated ones, so an alloy's strains can be out by that much. Two B cations in equal amounts are in rock-salt order, whose gap may be far from a random alloy's. The layers share an AO plane at one interface and a BO₂ plane at the other, and the barriers are the mean of the two. Those planes leave no charge even where the cations' valences differ, so any electron gas is left out.", "definitions": "The barrier for electrons is the second layer's conduction edge less the first's, and that for holes is the first's valence edge less the second's. Of the four methods, the last is the result, and the only one that the check against measurements speaks of. The substrate only sets the lattice in the plane. Strain is positive under tension, against a lattice that in an alloy is interpolated linearly between calculated ones.", "barriers_from_the_first_layer_into_the_second_eV": {"r²SCAN": {"electrons": 2.53, "holes": -0.764}, "HSE06": {"electrons": 3.059, "holes": -0.596}, "dielectric-dependent hybrid": {"electrons": 3.05, "holes": -0.636}, "that hybrid with spin–orbit coupling": {"electrons": 3.052, "holes": -0.844}}, "calculated_alignment": "staggered (type II)", "layers": [{"material": "BaHf₀.₂₅Sn₀.₇₅O₃", "is_an_ordered_model_of_an_alloy": true, "strains_along_the_cell_vectors_in_the_plane_percent": [0.96, 0.96], "principal_strains_in_the_plane_percent": [0.96, 0.96], "strain_along_the_growth_percent": -0.61, "mean_bonds_A": {"Hf–O": 2.088, "Sn–O": 2.078}, "mean_B_O_B_angles_degrees": {"in the plane": 179.9, "across the plane": 179.9}, "electronic_permittivity_r2scan": 4.27, "share_of_exact_exchange": 0.234, "orbitals_of_the_edges_r2scan": {"valence": {"O 2p": 1.0}, "conduction": {"O 2s": 0.219, "O 2p": 0.157, "Hf 6s": 0.037, "Sn 5s": 0.511, "Ba 5s": 0.009, "Ba 6s": 0.06}}, "gap_eV": {"r²SCAN": 2.822, "HSE06": 3.778, "dielectric-dependent hybrid": 4.353, "that hybrid with spin–orbit coupling": 4.354}, "structure_before_relaxing_A": {"symbols": ["O", "O", "O", "O", "O", "O", "O", "O", "O", "O", "O", "O", "Hf", "Sn", "Sn", "Sn", "Ba", "Ba", "Ba", "Ba"], "cell": [[5.915, 0.0, 0.0], [0.0, 5.915, 0.0], [0.0, 0.0, 8.237848]], "positions": [[1.330875, 1.626625, -0.205968], [4.288375, 1.330875, 0.205968], [1.626625, 4.584125, -0.205968], [4.584125, 4.288375, 0.205968], [0.295719, 0.0, 2.059462], [2.661781, 2.9575, 2.059462], [1.330875, 1.626625, 4.324892], [4.288375, 1.330875, 3.912956], [1.626625, 4.584125, 4.324892], [4.584125, 4.288375, 3.912956], [-0.295719, 0.0, 6.178386], [3.253219, 2.9575, 6.178386], [0.0, 0.0, 0.0], [2.9575, 2.9575, 0.0], [0.0, 0.0, 4.118924], [2.9575, 2.9575, 4.118924], [2.9575, 0.0, 2.059462], [0.0, 2.9575, 2.059462], [2.9575, 0.0, 6.178386], [0.0, 2.9575, 6.178386]]}, "structure_after_relaxing_A": {"symbols": ["O", "O", "O", "O", "O", "O", "O", "O", "O", "O", "O", "O", "Hf", "Sn", "Sn", "Sn", "Ba", "Ba", "Ba", "Ba"], "cell": [[5.915, 0.0, 0.0], [0.0, 5.915, 0.0], [-0.000155, 7e-06, 8.23424]], "positions": [[1.481993, 1.482046, 8.233528], [4.432968, 1.482162, 0.001126], [1.481877, 4.432845, 8.233113], [4.432852, 4.43296, 0.000712], [0.001243, -0.000286, 2.071952], [2.955788, 2.957986, 2.066361], [1.48009, 1.479674, 4.117993], [4.43521, 1.480181, 4.11576], [1.479635, 4.434825, 4.11848], [4.434754, 4.435332, 4.116247], [5.913602, 0.000292, 6.162288], [2.959057, 2.957021, 6.167878], [-0.0, 0.0, 0.0], [2.9575, 2.9575, 0.0], [-7.8e-05, 3e-06, 4.11712], [2.957422, 2.957503, 4.11712], [2.957317, -7e-05, 2.075422], [-6.5e-05, 2.957422, 2.075437], [2.957528, 7.6e-05, 6.158818], [-9e-05, 2.957585, 6.158802]]}}, {"material": "LaLuO₃", "is_an_ordered_model_of_an_alloy": false, "strains_along_the_cell_vectors_in_the_plane_percent": [0.0, 0.0], "principal_strains_in_the_plane_percent": [0.0, 0.0], "strain_along_the_growth_percent": 0.03, "mean_bonds_A": {"Lu–O": 2.211}, "warning": "The spin–orbit shift of a valence edge with Lu 4f in it is r²SCAN's, and is too large. In LaLuO₃ the DFT code gives 0.21 eV in r²SCAN, and 0.04 eV in the hybrid itself.", "mean_B_O_B_angles_degrees": {"in the plane": 143.3, "across the plane": 139.9}, "electronic_permittivity_r2scan": 4.36, "share_of_exact_exchange": 0.229, "orbitals_of_the_edges_r2scan": {"valence": {"O 2p": 0.685, "Lu 5p": 0.006, "Lu 4f": 0.269, "La 5p": 0.005, "La 5d": 0.026, "La 4f": 0.008}, "conduction": {"O 2p": 0.017, "Lu 5d": 0.306, "La 5d": 0.125, "La 4f": 0.551}}, "gap_eV": {"r²SCAN": 4.587, "HSE06": 6.241, "dielectric-dependent hybrid": 6.767, "that hybrid with spin–orbit coupling": 6.562}, "structure_before_relaxing_A": {"symbols": ["O", "O", "O", "O", "O", "O", "O", "O", "O", "O", "O", "O", "Lu", "Lu", "Lu", "Lu", "La", "La", "La", "La"], "cell": [[5.915, 0.0, 0.0], [0.0, 5.915, 0.0], [0.0, 0.0, 8.365]], "positions": [[1.330875, 1.626625, -0.209127], [4.288375, 1.330875, 0.209127], [1.626625, 4.584125, -0.209127], [4.584125, 4.288375, 0.209127], [0.295747, 0.0, 2.09125], [2.661753, 2.9575, 2.09125], [1.330875, 1.626625, 4.391627], [4.288375, 1.330875, 3.973373], [1.626625, 4.584125, 4.391627], [4.584125, 4.288375, 3.973373], [-0.295747, 0.0, 6.27375], [3.253247, 2.9575, 6.27375], [0.0, 0.0, 0.0], [2.9575, 2.9575, 0.0], [0.0, 0.0, 4.1825], [2.9575, 2.9575, 4.1825], [2.9575, 0.0, 2.09125], [0.0, 2.9575, 2.09125], [2.9575, 0.0, 6.27375], [0.0, 2.9575, 6.27375]]}, "structure_after_relaxing_A": {"symbols": ["O", "O", "O", "O", "O", "O", "O", "O", "O", "O", "O", "O", "Lu", "Lu", "Lu", "Lu", "La", "La", "La", "La"], "cell": [[5.915, 0.0, 0.0], [0.0, 5.915, 0.0], [0.0, 0.0, 8.367468]], "positions": [[1.164442, 1.797795, 7.836551], [4.121942, 1.159705, 0.530917], [1.793058, 4.755295, 7.836551], [4.750558, 4.117205, 0.530917], [0.707586, 0.289029, 2.091867], [2.249914, 3.246529, 2.091867], [1.164442, 1.797795, 4.714651], [4.121942, 1.159705, 3.652817], [1.793058, 4.755295, 4.714651], [4.750558, 4.117205, 3.652817], [5.207414, -0.289029, 6.275601], [3.665086, 2.668471, 6.275601], [0.0, 0.0, -0.0], [2.9575, 2.9575, -0.0], [0.0, 0.0, 4.183734], [2.9575, 2.9575, 4.183734], [3.028921, -0.263099, 2.091867], [-0.071421, 2.694401, 2.091867], [2.886079, 0.263099, 6.275601], [0.071421, 3.220599, 6.275601]]}}], "superlattice": {"thicknesses_A": {"BaHf₀.₂₅Sn₀.₇₅O₃": 22.6, "LaLuO₃": 27.2}, "atoms_held": [1, 3, 6, 8, 11, 14, 17, 20, 23, 26, 29, 31, 34, 36, 39, 42, 45, 48, 51, 53, 56, 59, 63, 66, 70, 73, 76, 79, 82, 85, 89, 92, 95, 98, 102, 105, 108, 111, 115, 118], "structure_before_relaxing_A": {"symbols": ["O", "O", "O", "O", "O", "O", "O", "O", "O", "O", "O", "O", "O", "O", "O", "O", "O", "O", "O", "O", "O", "O", "O", "O", "O", "O", "O", "O", "O", "O", "O", "O", "O", "Hf", "Hf", "Hf", "Sn", "Sn", "Sn", "Sn", "Sn", "Sn", "Sn", "Sn", "Ba", "Ba", "Ba", "Ba", "Ba", "Ba", "Ba", "Ba", "Ba", "Ba", "Ba", "O", "O", "O", "O", "O", "O", "O", "O", "O", "O", "O", "O", "O", "O", "O", "O", "O", "O", "O", "O", "O", "O", "O", "O", "O", "O", "O", "O", "O", "O", "O", "O", "O", "O", "O", "O", "O", "O", "O", "Lu", "Lu", "Lu", "Lu", "Lu", "Lu", "Lu", "Lu", "Lu", "Lu", "Lu", "Lu", "Lu", "La", "La", "La", "La", "La", "La", "La", "La", "La", "La", "La", "La", "La"], "cell": [[5.915, 0.0, 0.0], [0.0, 5.915, 0.0], [-0.000426, 1.9e-05, 49.838431]], "positions": [[1.481722, 1.482059, 49.837719], [1.481993, 1.482046, 8.233528], [1.481838, 1.482053, 16.467768], [4.432813, 1.482169, 8.235366], [4.432658, 1.482176, 16.469606], [1.481606, 4.432858, 49.837304], [1.481877, 4.432845, 8.233113], [1.481722, 4.432852, 16.467353], [4.432697, 4.432967, 8.234952], [4.432542, 4.432974, 16.469192], [0.001243, 5.914714, 2.071952], [0.001088, 5.914721, 10.306192], [0.000933, 5.914728, 18.540432], [2.955788, 2.957986, 2.066361], [2.955633, 2.957993, 10.300601], [2.955478, 2.958, 18.534841], [1.48009, 1.479674, 4.117993], [1.479935, 1.479681, 12.352233], [1.47978, 1.479688, 20.586473], [4.43521, 1.480181, 4.11576], [4.435055, 1.480188, 12.35], [4.4349, 1.480195, 20.58424], [1.479635, 4.434825, 4.11848], [1.47948, 4.434832, 12.35272], [1.479325, 4.434839, 20.58696], [4.434754, 4.435332, 4.116247], [4.434599, 4.435339, 12.350487], [4.434444, 4.435346, 20.584727], [5.913602, 0.000292, 6.162288], [5.913447, 0.000299, 14.396528], [2.959057, 2.957021, 6.167878], [2.958902, 2.957028, 14.402118], [2.958747, 2.957035, 22.636358], [0.0, 0.0, 0.0], [5.914845, 7e-06, 8.23424], [5.91469, 1.4e-05, 16.46848], [2.957345, 2.957507, 8.23424], [2.95719, 2.957514, 16.46848], [5.914922, 3e-06, 4.11712], [5.914767, 1e-05, 12.35136], [5.914612, 1.7e-05, 20.5856], [2.957422, 2.957503, 4.11712], [2.957267, 2.95751, 12.35136], [2.957112, 2.957517, 20.5856], [2.957317, 5.91493, 2.075422], [2.957162, 5.914937, 10.309662], [2.957007, 5.914944, 18.543902], [5.914935, 2.957422, 2.075437], [5.91478, 2.957429, 10.309677], [5.914625, 2.957436, 18.543917], [2.957528, 7.6e-05, 6.158818], [2.957373, 8.3e-05, 14.393058], [5.91491, 2.957585, 6.158802], [5.914755, 2.957592, 14.393042], [5.9146, 2.957599, 22.627282], [1.164016, 1.797814, 24.20511], [1.164016, 1.797814, 32.572578], [1.164016, 1.797814, 40.940046], [4.121516, 1.159724, 25.266944], [4.121516, 1.159724, 33.634412], [4.121516, 1.159724, 42.00188], [4.121942, 1.159705, 0.530917], [1.792632, 4.755314, 24.20511], [1.792632, 4.755314, 32.572578], [1.792632, 4.755314, 40.940046], [4.750132, 4.117224, 25.266944], [4.750132, 4.117224, 33.634412], [4.750132, 4.117224, 42.00188], [4.750558, 4.117205, 0.530917], [0.70716, 0.289048, 26.827894], [0.70716, 0.289048, 35.195362], [0.70716, 0.289048, 43.56283], [2.249488, 3.246548, 26.827894], [2.249488, 3.246548, 35.195362], [2.249488, 3.246548, 43.56283], [1.164016, 1.797814, 29.450678], [1.164016, 1.797814, 37.818146], [1.164016, 1.797814, 46.185614], [4.121516, 1.159724, 28.388844], [4.121516, 1.159724, 36.756312], [4.121516, 1.159724, 45.12378], [1.792632, 4.755314, 29.450678], [1.792632, 4.755314, 37.818146], [1.792632, 4.755314, 46.185614], [4.750132, 4.117224, 28.388844], [4.750132, 4.117224, 36.756312], [4.750132, 4.117224, 45.12378], [5.206988, 5.62599, 22.64416], [5.206988, 5.62599, 31.011628], [5.206988, 5.62599, 39.379096], [5.206988, 5.62599, 47.746564], [3.66466, 2.66849, 31.011628], [3.66466, 2.66849, 39.379096], [3.66466, 2.66849, 47.746564], [5.914574, 1.9e-05, 24.736027], [5.914574, 1.9e-05, 33.103495], [5.914574, 1.9e-05, 41.470963], [2.957074, 2.957519, 24.736027], [2.957074, 2.957519, 33.103495], [2.957074, 2.957519, 41.470963], [2.9575, 2.9575, 0.0], [5.914574, 1.9e-05, 28.919761], [5.914574, 1.9e-05, 37.287229], [5.914574, 1.9e-05, 45.654697], [2.957074, 2.957519, 28.919761], [2.957074, 2.957519, 37.287229], [2.957074, 2.957519, 45.654697], [3.028495, 5.65192, 26.827894], [3.028495, 5.65192, 35.195362], [3.028495, 5.65192, 43.56283], [5.843153, 2.69442, 26.827894], [5.843153, 2.69442, 35.195362], [5.843153, 2.69442, 43.56283], [2.885653, 0.263118, 22.64416], [2.885653, 0.263118, 31.011628], [2.885653, 0.263118, 39.379096], [2.885653, 0.263118, 47.746564], [0.070995, 3.220618, 31.011628], [0.070995, 3.220618, 39.379096], [0.070995, 3.220618, 47.746564]]}, "structure_after_relaxing_A": {"symbols": ["O", "O", "O", "O", "O", "O", "O", "O", "O", "O", "O", "O", "O", "O", "O", "O", "O", "O", "O", "O", "O", "O", "O", "O", "O", "O", "O", "O", "O", "O", "O", "O", "O", "Hf", "Hf", "Hf", "Sn", "Sn", "Sn", "Sn", "Sn", "Sn", "Sn", "Sn", "Ba", "Ba", "Ba", "Ba", "Ba", "Ba", "Ba", "Ba", "Ba", "Ba", "Ba", "O", "O", "O", "O", "O", "O", "O", "O", "O", "O", "O", "O", "O", "O", "O", "O", "O", "O", "O", "O", "O", "O", "O", "O", "O", "O", "O", "O", "O", "O", "O", "O", "O", "O", "O", "O", "O", "O", "O", "Lu", "Lu", "Lu", "Lu", "Lu", "Lu", "Lu", "Lu", "Lu", "Lu", "Lu", "Lu", "Lu", "La", "La", "La", "La", "La", "La", "La", "La", "La", "La", "La", "La", "La"], "cell": [[5.915, 0.0, 0.0], [0.0, 5.915, 0.0], [-0.000426, 1.9e-05, 49.838431]], "positions": [[1.19235, 1.656304, 49.373297], [1.481993, 1.482046, 8.233528], [1.466548, 1.489769, 16.446755], [4.432813, 1.482169, 8.235366], [4.423097, 1.48405, 16.522271], [1.65877, 4.716989, 49.366011], [1.481877, 4.432845, 8.233113], [1.476771, 4.437862, 16.415876], [4.432697, 4.432967, 8.234952], [4.428948, 4.428367, 16.502404], [0.162533, 5.930913, 2.038391], [0.001088, 5.914721, 10.306192], [0.107568, 5.868126, 18.544271], [2.804037, 2.968683, 2.108906], [2.955633, 2.957993, 10.300601], [2.800423, 2.995093, 18.540578], [1.502061, 1.435252, 4.204699], [1.479935, 1.479681, 12.352233], [1.538249, 1.402954, 20.734057], [4.452911, 1.476049, 4.067962], [4.435055, 1.480188, 12.35], [4.460852, 1.509873, 20.371173], [1.445404, 4.403562, 4.204648], [1.47948, 4.434832, 12.35272], [1.500547, 4.467591, 20.793311], [4.427143, 4.443402, 4.067412], [4.434599, 4.435339, 12.350487], [4.357207, 4.501112, 20.514466], [5.871019, -0.003509, 6.170382], [5.913447, 0.000299, 14.396528], [3.007737, 2.95402, 6.16995], [2.958902, 2.957028, 14.402118], [3.187582, 2.697873, 22.576971], [-0.078771, 0.01152, -0.065268], [5.914845, 7e-06, 8.23424], [5.921467, -0.002652, 16.469182], [2.957345, 2.957507, 8.23424], [2.941271, 2.961466, 16.468742], [5.927784, -0.01215, 4.114083], [5.914767, 1e-05, 12.35136], [5.894957, 0.010007, 20.591368], [2.941839, 2.945612, 4.124766], [2.957267, 2.95751, 12.35136], [2.967942, 2.967535, 20.585125], [2.952635, 5.887464, 2.137276], [2.957162, 5.914937, 10.309662], [2.946427, 5.920982, 18.540986], [5.911367, 2.925229, 2.133462], [5.91478, 2.957429, 10.309677], [5.900499, 2.965785, 18.525292], [2.963879, -0.007608, 6.167178], [2.957373, 8.3e-05, 14.393058], [5.90842, 2.950502, 6.166744], [5.914755, 2.957592, 14.393042], [5.917079, 3.016658, 22.637922], [1.083461, 1.886782, 24.58569], [1.164016, 1.797814, 32.572578], [1.166955, 1.800373, 40.937528], [4.097667, 1.115722, 25.026779], [4.121516, 1.159724, 33.634412], [4.134507, 1.180791, 42.011854], [4.149448, 1.10937, 0.111801], [1.971965, 4.90117, 24.238108], [1.792632, 4.755314, 32.572578], [1.786904, 4.757388, 40.934404], [4.763461, 4.123819, 25.209736], [4.750132, 4.117224, 33.634412], [4.734575, 4.140224, 42.019995], [4.815087, 4.140659, 0.104222], [0.712804, 0.219206, 26.844126], [0.70716, 0.289048, 35.195362], [0.722842, 0.30333, 43.555932], [2.291412, 3.299362, 26.837757], [2.249488, 3.246548, 35.195362], [2.234491, 3.260727, 43.550655], [1.199856, 1.788128, 29.442096], [1.164016, 1.797814, 37.818146], [1.169262, 1.800958, 46.204565], [4.164489, 1.197284, 28.300246], [4.121516, 1.159724, 36.756312], [4.13494, 1.169047, 45.121357], [1.778488, 4.73188, 29.49233], [1.792632, 4.755314, 37.818146], [1.81125, 4.773541, 46.189171], [4.754862, 4.142289, 28.364336], [4.750132, 4.117224, 36.756312], [4.762014, 4.120825, 45.153316], [5.502016, 5.950313, 22.584618], [5.200629, 5.631203, 31.011808], [5.206988, 5.62599, 39.379096], [5.309336, 5.709125, 47.747178], [3.683818, 2.663718, 31.009799], [3.66466, 2.66849, 39.379096], [3.605528, 2.704655, 47.694003], [6.007817, -0.022294, 24.764438], [5.914574, 1.9e-05, 33.103495], [5.918067, 0.006995, 41.466891], [2.920671, 2.953105, 24.767284], [2.957074, 2.957519, 33.103495], [2.952365, 2.965221, 41.466714], [2.998879, 2.992265, -0.050411], [5.922915, 0.000805, 28.916592], [5.914574, 1.9e-05, 37.287229], [5.944302, 0.006304, 45.63553], [2.992256, 2.973899, 28.91817], [2.957074, 2.957519, 37.287229], [2.934604, 2.965948, 45.632908], [3.074567, 5.666509, 26.754348], [3.028495, 5.65192, 35.195362], [3.042855, 5.662014, 43.562868], [5.90052, 2.695072, 26.791708], [5.843153, 2.69442, 35.195362], [5.828091, 2.700776, 43.56255], [3.043119, 0.166952, 22.617138], [2.879965, 0.263764, 31.013432], [2.885653, 0.263118, 39.379096], [2.893987, 0.277406, 47.771718], [0.095691, 3.226073, 30.995969], [0.070995, 3.220618, 39.379096], [0.022719, 3.204925, 47.766243]]}}, "run_times": ["r²SCAN relaxation of a strained layer in the DFT code, 4 runs (20 atoms): 60 to 96 s each on 16 vCPUs (AMD EPYC, Intel Xeon).", "r²SCAN bands and permittivity of a strained layer in the DFT code, 2 runs (20 atoms): 189 to 317 s each on 16 vCPUs (AMD EPYC, Intel Xeon).", "r²SCAN, HSE06, dielectric-dependent hybrid and spin–orbit levels of a strained layer in the DFT code, 2 runs (20 atoms): 180 to 333 s each on 16 vCPUs (AMD EPYC, Intel Xeon).", "r²SCAN relaxation of the superlattice (120 atoms): 683 s on 16 vCPUs (Intel Xeon)."]}